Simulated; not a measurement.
{"formula": "TlBaFe2Br8", "space_group": "P1", "property": "orbital make-up of the electronic states", "method": {"name": "r²SCAN+U+rVV10 (U = 2.5 eV on Fe), with Löwdin's projections of the states", "program": "our DFT code", "known_error": "In our tests on eleven compounds of Cr to Ni, VASP's U, which acts on other orbitals than our DFT code's, gave the d states 1 to 9 points more of the valence edge, in one made the lowest empty state another band's, and moved the d states' centre up by up to 0.4 eV and the anion's p down by up to 0.6 in the five where those were compared, while another choice of orbitals often changes a share by 10 to 60% of itself."}, "notes": ["Our DFT code projects the states on free atoms' orbitals, made orthogonal by Löwdin's method, and our own script averages over energy, so counts and shares are approximate.", "A shell's centre is the mean energy of the middle 80% of its filled states, over all its element's atoms, and its marks are the means around their 10% and 90% points. Its count includes its share of the bonds, so a formally empty shell has one too.", "The U lowers the filled states of the shell that it acts on and raises the empty ones, so these figures depend on its size.", "The shares of the highest filled and the lowest empty state are means over any states that are degenerate with them. Those within 0.3 eV can differ, since a flatter band nearby can outweigh that state.", "The rest of the states lies in shells that aren't named, such as most elements' outer s, or in no orbital, as between the atoms. Most metals' empty p shells aren't projected on, so their neighbours' counts and shares take in part of that weight.", "The empty d shell of Ba is projected on for the shares, and not for the counts.", "The d shell of Ba is wide enough to take in part of the neighbours' states, so its weight in the filled states can be too high.", "These states are calculated without spin–orbit coupling, which would split Ba 5p, Br 4p and Tl 6p.", "The remaining notes are on the crystal's structure and ground state.", "In our tests on five chlorides and bromides, the gap in r²SCAN with a U was up to 1.5 eV too narrow.", "r²SCAN+U+rVV10 can choose the wrong magnetic order, or give one to a crystal that really has none.", "With a U, an order of the d orbitals can distort a crystal far more than it really does."], "caution": "The crystal's structure or ground state is in some doubt; see the notes after the results.", "structure": {"cell": {"a": 6.308, "b": 6.527, "c": 11.121, "alpha": 88.38, "beta": 88.97, "gamma": 65.4}, "sites": [["Tl", "1a", 0, 0, 0], ["Ba", "1a", 0.0184, 0.9825, 0.5324], ["Fe", "1a", 0.31, 0.4681, 0.271], ["Fe", "1a", 0.5535, 0.6957, 0.7788], ["Br", "1a", 0.0671, 0.4704, 0.4387], ["Br", "1a", 0.127, 0.4582, 0.0941], ["Br", "1a", 0.1754, 0.6631, 0.7681], ["Br", "1a", 0.3464, 0.8131, 0.2819], ["Br", "1a", 0.5351, 0.9401, 0.5985], ["Br", "1a", 0.5466, 0.8942, 0.9591], ["Br", "1a", 0.6861, 0.1694, 0.2824], ["Br", "1a", 0.8473, 0.3098, 0.7562]], "relaxed_in": "r²SCAN+U+rVV10 (U = 2.5 eV on Fe)", "starting_structure": "a calculated one from the Alexandria database"}, "values": {"filled_shells": {"Tl 6s": {"electrons_per_atom": 2.0, "centre_eV": -3.64, "lower_mark_eV": -5.0, "upper_mark_eV": -0.7}, "Tl 6p": {"electrons_per_atom": 0.8, "centre_eV": null, "lower_mark_eV": null, "upper_mark_eV": -1.2}, "Ba 5p": {"electrons_per_atom": 6.0, "centre_eV": -12.31, "lower_mark_eV": -12.8, "upper_mark_eV": -12.2}, "Fe 3d": {"electrons_per_atom": 6.1, "centre_eV": -4.98, "lower_mark_eV": -7.2, "upper_mark_eV": -1.2}, "Br 4p": {"electrons_per_atom": 5.5, "centre_eV": -2.29, "lower_mark_eV": -4.0, "upper_mark_eV": -1.1}}, "shares_within_0.3_eV_of_the_valence_band_top_percent": {"Fe 3d": 67, "Br 4p": 27, "Tl 6s": 3, "Tl 6p": 1, "Ba 5d": 1, "the rest": 1}, "shares_within_0.3_eV_of_the_conduction_band_bottom_percent": {"Fe 3d": 77, "Br 4p": 20, "the rest": 2}, "shares_of_the_highest_filled_state_percent": {"Fe 3d": 62, "Br 4p": 30, "Tl 6s": 4, "Tl 6p": 1, "the rest": 2}, "shares_of_the_lowest_empty_state_percent": {"Fe 3d": 71, "Br 4p": 25, "Tl 6p": 1, "the rest": 3}}, "ground_state": {"method": "r²SCAN+U+rVV10", "program": "our DFT code", "energy_above_hull_meV_per_atom": 59, "magnetic_order": "antiferromagnetic"}, "notes_on_the_results": {"notes": ["Part of Tl 6p lies far down, among the s bands, which pull its lower mark down to −14.6 eV, and can pull its centre too, which comes out at −4.66 eV, so neither is given as a value.", "Energies are from the valence-band top, and states are counted down to −12 eV, or −17 for Tl 6s, Tl 6p, Ba 5p and Br 4p. A shell may have gaps between its marks, so its centre is a mean and needn't be a level. Weight in a distant band can pull a mark far out, and the centre too.", "The highest energy at which Ba 5p holds most of the states is −12.12 eV, and the next band begins 1.95 eV above that.", "The remaining notes are on the crystal's structure and ground state.", "The crystal's relaxation began in space group C2/m with 12 atoms in the primitive cell, and didn't keep that symmetry.", "The electrons with a U may settle in several states, and this is the lowest that a search found in this cell."]}, "run_times": {"this_property": ["Our DFT code, r²SCAN+U+rVV10 single point with density of states, 2 runs (24 atoms, 36 k-points, 225-point k-mesh for the density of states, spin-polarised): 12 to 15 min each on 16 vCPUs (Intel Xeon).", "Of these, the runs added for the analysis of the shells (methods run: r²SCAN+U+rVV10) used 3.3 vCPU-hours.", "Of these, the runs added for the analysis of the band edges (methods run: r²SCAN+U+rVV10) used 4.0 vCPU-hours.", "A calculation may also rest on runs that weren't added for it."]}}